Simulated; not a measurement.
{"formula": "Na3TaSe2S2", "space_group": "Fmm2", "property": "band gap", "method": {"name": "HSE06, without phonons or spin–orbit coupling, but for the values that name the coupling", "program": "dft", "known_error": "In our tests on 150 semiconductors to which it gave 1 to 4 eV, HSE06 missed the measured gap by 0.3 eV on average, and was up to about 1 eV too narrow in ionic ones."}, "notes": ["The change that spin–orbit coupling makes to the gap is from HSE06 made self-consistent with it.", "Coordinates of k are in the reciprocal axes of the conventional cell."], "values": {"band_gap_eV": 2.68, "gap_type": "direct", "valence_top_at": "zone-boundary point k = (0, 0, 1)", "conduction_bottom_at": "zone-boundary point k = (0, 0, 1)", "least_direct_gap_eV": 2.68, "band_gap_with_spin_orbit_eV": 2.65, "least_direct_gap_with_spin_orbit_eV": 2.65}, "structure": {"cell": {"a": 9.432, "b": 10.893, "c": 7.479}, "sites": [["Na", "4a", 0, 0, 0], ["Na", "8b", 0.25, 0.25, 0.092], ["Ta", "4a", 0, 0, 0.5074], ["Se", "8c", 0, 0.1901, 0.3361], ["S", "8d", 0.1918, 0, 0.687]], "relaxed_in": "r²SCAN+rVV10", "starting_structure": "a calculated one, made by putting other elements into a structure from the Materials Project or the Crystallography Open Database and relaxing it with the learned potential PET-OMat"}, "ground_state": {"method": "r²SCAN+rVV10", "program": "dft", "energy_above_hull_meV_per_atom": 16, "band_gap_eV": 2.16, "band_gap_with_spin_orbit_eV": 2.13, "magnetic_order": "none"}, "run_times": {"this_property": ["HSE06 single point (8 atoms, 4×4×4 k-mesh): 13 s on 16 vCPUs (AMD EPYC).", "HSE06 single point with band energies (8 atoms, 3×3×3 k-mesh, bands at 1 k-point): 8 s on 16 vCPUs (Intel Xeon).", "HSE06+SOC single point with band energies (8 atoms, 3×3×3 k-mesh, bands at 1 k-point): 77 s on 16 vCPUs (Intel Xeon).", "Together these used 26 vCPU-minutes."]}}